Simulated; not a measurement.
{"formula": "GeSe2", "space_group": "I-42d", "property": "a dopant's or impurity's charge states, levels and formation energy", "of": {"defect": "Au on Ge's site"}, "series": ["Guests on Ge's site in GeSe2 (I-42d)", "Au on Ge's site in different crystals"], "results": {"r²SCAN+rVV10": {"method": {"name": "r²SCAN+rVV10 supercell at one k-point, searched from several starting structures in PBEsol, corrected for its size, and set against HSE06's band edges, with the energies of the states that are stable or nearly so from a larger supercell of 96 atoms", "program": "VASP 6.6.1 for the supercells and the alignment of the band edges, and our DFT code for the host's permittivities, gap in HSE06 and competing phases, with our own scripts for the search, the relaxations and the size correction", "known_error": "As it's run here, against 33 measured levels of 4d and 5d metals on a site (21 in Si or Ge), this method was 0.18 eV off on average, or 14% of the gap (35% at worst), and mostly too high, where guessing mid-gap is 26% off. Any that it didn't find in the gap (5) count as at its edge. That passed our mark. The tests of the method as it's run here weren't blind: the calculation, and our rules for which values count, were refined after results on those cases had been seen, though nothing was fitted to them. Formation energies were checked only for 8 interstitial 3d metals in Si, and were 0.43 eV (16%) from measured ones on average, and mostly too low.", "formation_energies": "They are VASP's, all raised by 0.03 eV, which is our DFT code's difference from it on single points at a charge of −1, each with its own elements. That is because VASP's PAW files here are lighter."}, "values": {"host_band_gap_in_HSE06_eV": 2.38, "stable_charges": [2, 1, 0, -1, -2, -3], "transition_levels": [{"charges": "+2/+1", "above_valence_band_eV": 0.06, "below_conduction_band_eV": 2.32}, {"charges": "+1/0", "above_valence_band_eV": 0.37, "below_conduction_band_eV": 2.0}, {"charges": "0/-1", "above_valence_band_eV": 0.69, "below_conduction_band_eV": 1.68}, {"charges": "-1/-2", "above_valence_band_eV": 1.74, "below_conduction_band_eV": 0.64}, {"charges": "-2/-3", "above_valence_band_eV": 2.21, "below_conduction_band_eV": 0.16}], "formation_energy_with_fermi_level_at_valence_band_top_eV": {"+3": 1.83, "+2": 1.46, "+1": 1.51, "0": 1.88, "-1": 2.58, "-2": 4.31, "-3": 6.53}, "formation_energy_with_fermi_level_in_mid_gap_eV": 1.39, "growth_for_these_energies": {"favours_the_defect": "most", "chemical_potentials_from_elements_at_0_K_eV": {"Au": -0.18, "Ge": -0.9}, "in_equilibrium_with": ["elemental Se", "solid AuSe from the Materials Project"]}, "unpaired_electrons": {"+2": 1, "+1": 0, "0": 1, "-1": 0, "-2": 1, "-3": 0}}, "bader_charges": {"method": "Bader's partition of r²SCAN+rVV10's density in our DFT code, on VASP's structures and spins, in units of e. They are usually much smaller than formal charges.", "by_the_cell's_charge": {"+2": {"guest": 0.13, "atom_that_it_replaces": 1.01, "nearest_neighbours": [{"element": "Se", "count": 4, "mean_charge": -0.23, "in_the_perfect_crystal": -0.5}]}, "+1": {"guest": 0.09, "atom_that_it_replaces": 1.01, "nearest_neighbours": [{"element": "Se", "count": 3, "mean_charge": -0.27, "in_the_perfect_crystal": -0.5}]}, "0": {"guest": 0.12, "atom_that_it_replaces": 1.01, "nearest_neighbours": [{"element": "Se", "count": 4, "mean_charge": -0.29, "in_the_perfect_crystal": -0.5}]}, "−1": {"guest": 0.1, "atom_that_it_replaces": 1.01, "nearest_neighbours": [{"element": "Se", "count": 4, "mean_charge": -0.37, "in_the_perfect_crystal": -0.5}]}, "−2": {"guest": 0.06, "atom_that_it_replaces": 1.01, "nearest_neighbours": [{"element": "Se", "count": 4, "mean_charge": -0.46, "in_the_perfect_crystal": -0.5}]}, "−3": {"guest": -0.01, "atom_that_it_replaces": 1.01, "nearest_neighbours": [{"element": "Se", "count": 4, "mean_charge": -0.53, "in_the_perfect_crystal": -0.5}]}}}, "second_code": {"method": "Our DFT code repeated the stable states in r²SCAN+rVV10 as single points on VASP's structures and spins, with its own PAW files and its own energies of the elements. It then searched each for a lower electronic state, with the spin free and the atoms held. The structures, the band edges, any change in a larger supercell and any hydrogen-like estimate are taken from the first calculation, so those aren't checked.", "levels_above_valence_band": {"(+2/+1)": {"VASP_eV": 0.06, "dft_eV": 0.06, "difference_as_percent_of_the_gap": 0.2}, "(+1/0)": {"VASP_eV": 0.37, "dft_eV": 0.38, "difference_as_percent_of_the_gap": 0.2}, "(0/−1)": {"VASP_eV": 0.69, "dft_eV": 0.68, "difference_as_percent_of_the_gap": -0.4}, "(−1/−2)": {"VASP_eV": 1.74, "dft_eV": 1.73, "difference_as_percent_of_the_gap": 0.0}, "(−2/−3)": {"VASP_eV": 2.21, "dft_eV": 2.21, "difference_as_percent_of_the_gap": -0.3}}, "formation_energy_from_the_elements_in_mid_gap": {"VASP_eV": 2.08, "dft_eV": 2.12, "difference_as_percent": 1.5}, "search_by_charge": {"+2": "It found no state more than 0.05 eV lower.", "+1": "It found no state more than 0.05 eV lower.", "0": "It found no state more than 0.05 eV lower.", "−1": "It found no state more than 0.05 eV lower.", "−2": "It found no state more than 0.05 eV lower.", "−3": "It found no state more than 0.05 eV lower."}}, "g0w0": {"method": "Our DFT code ran G₀W₀ from r²SCAN, without spin–orbit coupling, on the host's own cell, with a k-mesh of 4×4×4, and on the defect's closed shells, with the supercell's 48 sites and one k-point. A closed shell's quasiparticle gives the level with the atoms held, and our own code corrects that for the cell's size, taking its charge as a point. VASP's energy of the relaxation that follows is added where an electron leaves, and subtracted where one arrives. A level that takes several electrons at once is the mean of its steps. These levels weren't converged in the cell's size or checked against measurements, and a d or f level can depend strongly on the functional from which G₀W₀ starts.", "host's_gap_eV": 2.7, "levels": {"(+2/+1)": {"r²SCAN+rVV10's_level_as_percent_of_HSE06's_gap": 2, "G₀W₀'s_level_above_its_valence_band_eV": 0.06, "as_percent_of_its_gap": 2, "steps": [{"from_charge": 1, "to_charge": 2, "G₀W₀'s_level_with_the_atoms_held_eV": -0.14, "r²SCAN+rVV10's_relaxation_energy_eV": 0.3, "change_in_a_larger_supercell_eV": -0.1}]}, "(+1/0)": {"r²SCAN+rVV10's_level_as_percent_of_HSE06's_gap": 16, "G₀W₀'s_level_above_its_valence_band_eV": 0.4, "as_percent_of_its_gap": 15, "steps": [{"from_charge": 1, "to_charge": 0, "G₀W₀'s_level_with_the_atoms_held_eV": 0.88, "r²SCAN+rVV10's_relaxation_energy_eV": 0.57, "change_in_a_larger_supercell_eV": 0.09}]}, "(0/−1)": {"r²SCAN+rVV10's_level_as_percent_of_HSE06's_gap": 29, "G₀W₀'s_level_above_its_valence_band_eV": 0.81, "as_percent_of_its_gap": 30, "steps": [{"from_charge": -1, "to_charge": 0, "G₀W₀'s_level_with_the_atoms_held_eV": 0.68, "r²SCAN+rVV10's_relaxation_energy_eV": 0.17, "change_in_a_larger_supercell_eV": -0.04}]}, "(−1/−2)": {"r²SCAN+rVV10's_level_as_percent_of_HSE06's_gap": 73, "G₀W₀'s_level_above_its_valence_band_eV": 1.84, "as_percent_of_its_gap": 68, "steps": [{"from_charge": -1, "to_charge": -2, "G₀W₀'s_level_with_the_atoms_held_eV": 1.98, "r²SCAN+rVV10's_relaxation_energy_eV": 0.2, "change_in_a_larger_supercell_eV": 0.05}]}, "(−2/−3)": {"r²SCAN+rVV10's_level_as_percent_of_HSE06's_gap": 93, "G₀W₀'s_level_above_its_valence_band_eV": 2.44, "as_percent_of_its_gap": 91, "steps": [{"from_charge": -3, "to_charge": -2, "G₀W₀'s_level_with_the_atoms_held_eV": 2.15, "r²SCAN+rVV10's_relaxation_energy_eV": 0.35, "change_in_a_larger_supercell_eV": -0.06}]}}}}, "HSE06": {"method": {"name": "HSE06 supercell at one k-point, with the atoms relaxed from where r²SCAN+rVV10 left them after a search in PBEsol, and also from where the other hybrid did, and corrected for its size, with r²SCAN+rVV10's changes of energy in a larger supercell of 96 atoms", "program": "Our DFT code, after the semilocal runs in VASP 6.6.1, with our own scripts for the search, the relaxations and the size correction", "known_error": "As it's run here, against 33 measured levels of 4d and 5d metals on a site (21 in Si or Ge), this method was 0.12 eV off on average, or 10% of the gap (32% at worst), and mostly too high, where guessing mid-gap is 26% off. Any that it didn't find in the gap (6) count as at its edge. That passed our mark. The tests of the method as it's run here weren't blind: the calculation, and our rules for which values count, were refined after results on those cases had been seen, though nothing was fitted to them."}, "values": {"host_band_gap_eV": 2.45, "stable_charges": [2, 1, -1, -2, -3], "further_charges_may_be_stable": true, "transition_levels": [{"charges": "+2/+1", "above_valence_band_eV": 0.33, "below_conduction_band_eV": 2.11}, {"charges": "+1/-1", "above_valence_band_eV": 0.59, "below_conduction_band_eV": 1.85}, {"charges": "-1/-2", "above_valence_band_eV": 1.74, "below_conduction_band_eV": 0.7}, {"charges": "-2/-3", "above_valence_band_eV": 2.31, "below_conduction_band_eV": 0.13}], "capture_of_a_carrier": {"charge_before": -2, "captures": "hole", "zero_phonon_line_eV": 1.74, "relaxation_energy_eV": 0.27, "mean_phonon_energy_meV": 24, "huang_rhys_factor": 11.2, "classical_barrier_to_nonradiative_capture_eV": 2.02, "emission_peak_if_radiative_eV": 1.48, "emission_width_at_300_K_eV": 0.29}}}, "DD-RSH-CAM": {"method": {"name": "DD-RSH-CAM supercell at one k-point, with the atoms relaxed from where r²SCAN+rVV10 left them after a search in PBEsol, and also from where the other hybrid did, and corrected for its size, with r²SCAN+rVV10's changes of energy in a larger supercell of 96 atoms", "program": "Our DFT code, after the semilocal runs in VASP 6.6.1, with our own scripts for the search, the relaxations and the size correction", "known_error": "As it's run here, against 31 measured levels of 4d and 5d metals on a site (21 in Si or Ge), this method was 0.17 eV off on average, or 13% of the gap (32% at worst), and mostly too high, where guessing mid-gap is 25% off. Any that it didn't find in the gap (6) count as at its edge. That passed our mark. It gave no value for 2 more. The tests of the method as it's run here weren't blind: the calculation, and our rules for which values count, were refined after results on those cases had been seen, though nothing was fitted to them."}, "values": {"host_band_gap_eV": 2.85, "stable_charges": [3, 2, 1, -1, -2, -3], "transition_levels": [{"charges": "+3/+2", "above_valence_band_eV": 0.03, "below_conduction_band_eV": 2.82}, {"charges": "+2/+1", "above_valence_band_eV": 0.51, "below_conduction_band_eV": 2.35}, {"charges": "+1/-1", "above_valence_band_eV": 0.89, "below_conduction_band_eV": 1.96}, {"charges": "-1/-2", "above_valence_band_eV": 1.84, "below_conduction_band_eV": 1.01}, {"charges": "-2/-3", "above_valence_band_eV": 2.47, "below_conduction_band_eV": 0.38}]}}}, "formation_energy_from_the_elements_in_mid_gap": {"about": "The guest comes from its element at 0 K, and any atom that it replaces returns to its own, so no compound limits their chemical potentials. The Fermi level is in the middle of HSE06's gap, and each method has its own lowest charge there. The elements have r²SCAN's structures and magnetic orders in each method, but for weak moments and moves worth under 0.05 eV, and any change that r²SCAN found in a larger supercell is added in each. Unless it's noted otherwise, the r²SCAN and rev-vdW-DF2 values are VASP's, shifted by our DFT code's difference from it on single points in r²SCAN. The HSE06 value comes from the same code and supercells as its levels, with no dispersion forces. The rev-vdW-DF2 value comes from single points in VASP on r²SCAN's structures and spins, at each charge within 0.5 eV of the lowest in r²SCAN. HSE06's and rev-vdW-DF2's formation energies haven't been checked against measurements.", "r²SCAN+rVV10": {"program": "VASP, shifted towards our DFT code", "charge": -1, "energy_eV": 2.12}, "HSE06": {"program": "our DFT code", "charge": -1, "energy_eV": 2.26, "by_charge_with_fermi_level_at_valence_band_top_eV": {"+2": 1.96, "+1": 2.29, "−1": 3.48, "−2": 5.22, "−3": 7.54}}, "rev-vdW-DF2": {"program": "VASP, shifted towards our DFT code", "charge": -1, "energy_eV": 1.87}, "agreement": {"on_the_sign": "they agree", "spread_eV": 0.39, "spread_as_percent_of_the_mean_size": 19}}, "explaining_quantities": {"about": "These are for the first supercell, and the charges that came out stable, except those whose energy is only an estimate. Each functional relaxes from the last one's structure, and stops once it's predicted to gain under 8 meV more (16 in r²SCAN, after its first step), so distances may be a few hundredths of an Å off its own minimum, or still the last one's. One k-point can split bonds that should be equal, by as much as 6% for a soft centre in a narrow gap, and so a splitting of that size doesn't show a real distortion. A guest's move off its site may be false too. Orbitals are Kohn–Sham ones at the supercell's one k-point, which misses the band edges, and count from that functional's own valence-band top with no correction for the cell's charge, so they aren't transition levels. The nearest atoms needn't all be bonded.", "host_band_edges_on_r²SCAN+rVV10's_structure_with_the_mean_potentials_aligned": {"r²SCAN+rVV10": {"valence_band_top_eV": 0.0, "conduction_band_bottom_eV": 1.8}, "HSE06": {"valence_band_top_eV": -0.28, "conduction_band_bottom_eV": 2.09}}, "host_static_permittivity_in_r²SCAN_principal_values": [9.4, 9.4, 10.5], "r²SCAN+rVV10": {"moments_and_shares": "within VASP's atomic spheres", "nearest_atoms_of_the_replaced_atom_Å": {"Se": [2.37, 2.37, 2.37, 2.37]}, "by_charge": {"+2": {"nearest_atoms_Å": {"Se": [2.47, 2.48, 2.79, 2.94, 3.08]}, "guest_off_its_site_Å": 1.79, "largest_move_of_a_host_atom_Å": 1.16, "the_cell's_moment_μB": 1, "moment_on_the_guest_μB": 0.14, "highest_filled_orbital": {"eV": 0.07, "percent_on_the_guest": 19}, "lowest_empty_orbital": {"eV": 0.4, "percent_on_the_guest": 20}}, "+1": {"nearest_atoms_Å": {"Se": [2.39, 2.45, 2.5], "Ge": [3.37]}, "guest_off_its_site_Å": 0.45, "largest_move_of_a_host_atom_Å": 0.78, "the_cell's_moment_μB": 0, "highest_filled_orbital": {"eV": 0.06, "percent_on_the_guest": 10}, "lowest_empty_orbital": {"eV": 0.55, "percent_on_the_guest": 26}}, "0": {"nearest_atoms_Å": {"Se": [2.48, 2.49, 2.51, 2.52]}, "guest_off_its_site_Å": 0.2, "largest_move_of_a_host_atom_Å": 0.42, "the_cell's_moment_μB": 1, "moment_on_the_guest_μB": 0.1, "highest_filled_orbital": {"eV": 0.11, "percent_on_the_guest": 10}, "lowest_empty_orbital": {"eV": 0.33, "percent_on_the_guest": 16}}, "-1": {"nearest_atoms_Å": {"Se": [2.5, 2.51, 2.52, 2.53]}, "guest_off_its_site_Å": 0.04, "largest_move_of_a_host_atom_Å": 0.45, "the_cell's_moment_μB": 0, "highest_filled_orbital": {"eV": 0.28, "percent_on_the_guest": 16}, "lowest_empty_orbital": {"eV": 0.97, "percent_on_the_guest": 31}}, "-2": {"nearest_atoms_Å": {"Se": [2.53, 2.55, 2.57, 2.59]}, "guest_off_its_site_Å": 0.09, "largest_move_of_a_host_atom_Å": 0.38, "the_cell's_moment_μB": 1, "moment_on_the_guest_μB": 0.24, "highest_filled_orbital": {"eV": 0.94, "percent_on_the_guest": 31}, "lowest_empty_orbital": {"eV": 1.34, "percent_on_the_guest": 35}}, "-3": {"nearest_atoms_Å": {"Se": [2.45, 2.45, 2.9, 2.92]}, "guest_off_its_site_Å": 0.81, "largest_move_of_a_host_atom_Å": 0.41, "the_cell's_moment_μB": 0, "highest_filled_orbital": {"eV": 1.09, "percent_on_the_guest": 29}, "lowest_empty_orbital": {"eV": 2.16, "percent_on_the_guest": 0}}}}, "HSE06": {"moments_and_shares": "Hirshfeld's and Voronoi's, in our DFT code", "nearest_atoms_of_the_replaced_atom_Å": {"Se": [2.36, 2.36, 2.36, 2.36]}, "by_charge": {"+2": {"nearest_atoms_Å": {"Se": [2.44, 2.47, 2.86, 3.03]}, "guest_off_its_site_Å": 1.8, "largest_move_of_a_host_atom_Å": 0.9, "the_cell's_moment_μB": 1, "moment_on_the_guest_μB": 0.07, "highest_filled_orbital": {"eV": 0.04, "percent_on_the_guest": 12}, "lowest_empty_orbital": {"eV": 0.93, "percent_on_the_guest": 7}}, "+1": {"nearest_atoms_Å": {"Se": [2.38, 2.43, 2.46], "Ge": [3.36]}, "guest_off_its_site_Å": 0.5, "largest_move_of_a_host_atom_Å": 0.82, "the_cell's_moment_μB": 0, "highest_filled_orbital": {"eV": 0.02, "percent_on_the_guest": 5}, "lowest_empty_orbital": {"eV": 1.01, "percent_on_the_guest": 22}}, "-1": {"nearest_atoms_Å": {"Se": [2.49, 2.49, 2.49, 2.5]}, "guest_off_its_site_Å": 0.03, "largest_move_of_a_host_atom_Å": 0.45, "the_cell's_moment_μB": 0, "highest_filled_orbital": {"eV": 0.24, "percent_on_the_guest": 9}, "lowest_empty_orbital": {"eV": 1.47, "percent_on_the_guest": 24}}, "-2": {"nearest_atoms_Å": {"Se": [2.52, 2.54, 2.56, 2.57]}, "guest_off_its_site_Å": 0.08, "largest_move_of_a_host_atom_Å": 0.38, "the_cell's_moment_μB": 1, "moment_on_the_guest_μB": 0.28, "highest_filled_orbital": {"eV": 0.95, "percent_on_the_guest": 21}, "lowest_empty_orbital": {"eV": 1.87, "percent_on_the_guest": 27}}, "-3": {"nearest_atoms_Å": {"Se": [2.46, 2.46, 2.88, 2.91]}, "guest_off_its_site_Å": 0.76, "largest_move_of_a_host_atom_Å": 0.43, "the_cell's_moment_μB": 0, "highest_filled_orbital": {"eV": 1.22, "percent_on_the_guest": 22}, "lowest_empty_orbital": {"eV": 2.81, "percent_on_the_guest": 0}}}}, "DD-RSH-CAM": {"moments_and_shares": "Hirshfeld's and Voronoi's, in our DFT code", "nearest_atoms_of_the_replaced_atom_Å": {"Se": [2.36, 2.36, 2.36, 2.36]}, "by_charge": {"+3": {"nearest_atoms_Å": {"Se": [2.57, 2.57, 2.9, 2.96, 3.02]}, "guest_off_its_site_Å": 1.72, "largest_move_of_a_host_atom_Å": 0.96, "the_cell's_moment_μB": 0, "highest_filled_orbital": {"eV": 0.01, "percent_on_the_guest": 7}, "lowest_empty_orbital": {"eV": 2.18, "percent_on_the_guest": 6}}, "+2": {"nearest_atoms_Å": {"Se": [2.45, 2.5, 2.88, 3.05]}, "guest_off_its_site_Å": 1.82, "largest_move_of_a_host_atom_Å": 0.92, "the_cell's_moment_μB": 1, "moment_on_the_guest_μB": 0.06, "highest_filled_orbital": {"eV": 0.02, "percent_on_the_guest": 9}, "lowest_empty_orbital": {"eV": 1.31, "percent_on_the_guest": 6}}, "+1": {"nearest_atoms_Å": {"Se": [2.45, 2.45, 3.02, 3.06]}, "guest_off_its_site_Å": 1.64, "largest_move_of_a_host_atom_Å": 0.87, "the_cell's_moment_μB": 2, "moment_on_the_guest_μB": 0.09, "highest_filled_orbital": {"eV": 0.02, "percent_on_the_guest": 14}, "lowest_empty_orbital": {"eV": 1.5, "percent_on_the_guest": 4}}, "-1": {"nearest_atoms_Å": {"Se": [2.49, 2.5, 2.5, 2.51]}, "guest_off_its_site_Å": 0.03, "largest_move_of_a_host_atom_Å": 0.44, "the_cell's_moment_μB": 0, "highest_filled_orbital": {"eV": 0.23, "percent_on_the_guest": 8}, "lowest_empty_orbital": {"eV": 1.76, "percent_on_the_guest": 23}}, "-2": {"nearest_atoms_Å": {"Se": [2.53, 2.55, 2.57, 2.58]}, "guest_off_its_site_Å": 0.08, "largest_move_of_a_host_atom_Å": 0.38, "the_cell's_moment_μB": 1, "moment_on_the_guest_μB": 0.27, "highest_filled_orbital": {"eV": 0.87, "percent_on_the_guest": 18}, "lowest_empty_orbital": {"eV": 2.18, "percent_on_the_guest": 26}}, "-3": {"nearest_atoms_Å": {"Se": [2.47, 2.47, 2.87, 2.91]}, "guest_off_its_site_Å": 0.7, "largest_move_of_a_host_atom_Å": 0.42, "the_cell's_moment_μB": 0, "highest_filled_orbital": {"eV": 1.24, "percent_on_the_guest": 20}, "lowest_empty_orbital": {"eV": 3.25, "percent_on_the_guest": 0}}}}}, "structure": {"host": {"relaxed_in": "r²SCAN+rVV10", "relaxed_by": "our DFT code", "cell": {"a": 5.793, "c": 9.642}, "sites": [["Ge", "4a", 0, 0, 0], ["Se", "8d", 0.2477, 0.25, 0.125]], "starting_structure": "a calculated one from the Materials Project"}, "defect_in_r²SCAN+rVV10": {"supercell_vectors_Å": [[-11.586, 0.0, 0.0], [0.0, -11.586, 0.0], [-5.793, -5.793, 9.642]], "the_16_nearest_atoms_from_the_guest_by_charge_Å": {"+2": [["Se", 2.01, -1.43, 0.08], ["Se", -1.55, 1.92, 0.24], ["Se", -1.67, -0.74, -2.12], ["Se", 0.78, 1.1, 2.61], ["Se", -1.02, -0.46, 2.87], ["Se", 1.58, 1.92, -2.04], ["Ge", -3.18, 0.64, -0.83], ["Ge", 3.21, 0.47, -1.08], ["Se", 1.68, -3.17, -1.58], ["Se", -1.45, -3.77, 0.63], ["Se", -4.43, -0.91, 0.46], ["Se", 4.13, 1.87, 0.55], ["Ge", 0.12, -2.17, 4.12], ["Se", 1.47, -0.82, -4.43], ["Se", -1.44, 2.06, -4.25], ["Ge", -2.83, -2.59, -3.15]], "+1": [["Se", 1.49, -1.76, -0.65], ["Se", -1.87, 1.48, -0.52], ["Se", 1.18, 1.44, 1.67], ["Ge", 2.7, -0.24, -1.99], ["Se", -2.26, -1.74, 2.03], ["Se", 1.18, 1.3, -3.07], ["Ge", -3.03, 0.02, -1.94], ["Se", -1.64, -1.43, -3.23], ["Ge", -0.25, 2.93, 2.8], ["Ge", -0.47, -3.06, 3.05], ["Se", 4.08, 1.33, -0.86], ["Se", 1.11, -1.53, 3.99], ["Se", -1.69, 1.43, 3.95], ["Se", 1.13, 4.32, -0.79], ["Se", 0.99, -4.26, 1.62], ["Se", -1.69, -4.31, -0.87]], "0": [["Se", 1.78, -1.55, -0.76], ["Se", -1.75, 1.58, -0.8], ["Se", -1.54, -1.6, 1.17], ["Se", 1.53, 1.63, 1.14], ["Ge", -2.95, 0.1, -2.19], ["Ge", 2.99, -0.09, -2.15], ["Ge", 0.07, 2.89, 2.49], ["Ge", -0.09, -2.93, 2.49], ["Se", 1.51, 1.36, -3.33], ["Se", -1.47, -1.36, -3.36], ["Se", 1.39, -1.47, 3.67], ["Se", -1.36, 1.43, 3.71], ["Se", -4.33, -1.43, -0.99], ["Se", 1.41, 4.33, -1.12], ["Se", -1.42, -4.37, -1.11], ["Se", 4.43, 1.43, -1.0]], "-1": [["Se", 1.74, -1.56, -0.9], ["Se", -1.61, -1.65, 0.99], ["Se", 1.55, 1.76, 0.91], ["Se", -1.71, 1.61, -0.93], ["Ge", 2.92, -0.08, -2.27], ["Ge", -0.14, -2.88, 2.33], ["Ge", -2.91, 0.15, -2.3], ["Ge", 0.07, 2.91, 2.31], ["Se", 1.47, 1.41, -3.46], ["Se", 1.37, -1.44, 3.5], ["Se", -1.47, -1.35, -3.5], ["Se", -1.39, 1.47, 3.53], ["Se", 1.39, -4.34, 1.22], ["Se", -4.39, -1.38, -1.21], ["Se", -1.43, -4.36, -1.29], ["Se", 4.39, 1.45, -1.18]], "-2": [["Se", 1.71, -1.61, -0.94], ["Se", -1.69, 1.65, -0.99], ["Se", -1.65, -1.59, 1.17], ["Se", 1.58, 1.74, 1.1], ["Ge", 2.91, -0.14, -2.24], ["Ge", -2.93, 0.19, -2.25], ["Ge", -0.21, -2.86, 2.42], ["Ge", 0.12, 2.91, 2.41], ["Se", 1.46, 1.4, -3.37], ["Se", -1.5, -1.36, -3.4], ["Se", 1.37, -1.44, 3.56], ["Se", -1.42, 1.47, 3.57], ["Se", 1.34, -4.32, 1.31], ["Se", 4.36, 1.41, -1.12], ["Se", -4.38, -1.36, -1.15], ["Se", -1.44, -4.35, -1.2]], "-3": [["Se", -1.71, 1.71, -0.39], ["Se", 1.84, -1.6, -0.26], ["Se", -1.59, -1.49, 1.91], ["Se", 1.54, 1.5, 1.98], ["Se", -1.45, -1.38, -2.62], ["Se", 1.54, 1.42, -2.59], ["Ge", -2.93, 0.23, -1.6], ["Ge", 3.03, -0.13, -1.52], ["Ge", -0.23, -2.8, 3.09], ["Ge", 0.23, 2.87, 3.15], ["Se", -4.33, -1.34, -0.43], ["Se", -1.41, -4.36, -0.45], ["Se", 1.48, 4.36, -0.4], ["Se", 1.42, -1.43, 4.22], ["Se", 4.45, 1.45, -0.4], ["Se", -1.37, 1.51, 4.35]]}}}, "notes": {"on all the methods": ["Charges from +5 to −3 were calculated, in a supercell of 48 atoms whose images lie 11.6 Å apart. There, at one mean-value k-point, away from Γ, VASP relaxed 120 defect structures with PBEsol, and then, with r²SCAN+rVV10, the best at each charge that the defect held. A relaxation stops, often at its first step in the second functional, once it is predicted to gain under 4 meV more in the first or 8 meV in the second (16 after its first step), and that gain is counted. One that runs out of steps may have up to 50 meV left. The size correction (after Kumagai and Oba) uses a static permittivity of 9.4 to 10.5 by axis. Of the structures in PBEsol, 60 began from random distortions, at charges of +3, +2, +1, 0, −1, −2 and −3, and one of these came to no usable end. Where PBEsol left other forms near the best there, the lowest few were relaxed in r²SCAN+rVV10 too. Last, eight in PBEsol began from the best structure of a nearby charge. That stage, with its finds carried to nearby charges, lowered the first supercell's own state by 0.11 eV at +1 and 0.08 eV at −3. Since the first supercell's size can decide between close structures, four more of them, at charges of +1 and −3, were relaxed in r²SCAN+rVV10 in a larger one too. No clearly lower state came of that. Its best at +5 was so far from stable in PBEsol that it was taken no further.", "Only the nearest neighbours are listed, so longer bonds may be left out.", "Every value leaves out spin–orbit coupling, which in r²SCAN+rVV10 narrows the host's gap by 0.06 eV (4%). It is strong in the 5d shell of Au, so any level or spin that involves that shell is less sure.", "The host was relaxed with its symmetry kept. On a coarser k-mesh that both codes took, VASP's gap with the supercell's PAW files differs from our DFT code's in HSE06 by +0.000 eV (+0.0%), and in DD-RSH-CAM by −0.019 eV (−0.7%).", "DD-RSH-CAM's share of exact exchange comes from the electronic permittivity in r²SCAN, and wasn't made self-consistent. Fitted to the screening in the random-phase approximation on r²SCAN's bands, its inverse range is 1.19 Å⁻¹.", "The search can still miss a lower structure. In 91 settled defects of a random sample, twelve further random starting structures at each charge that they held lowered the least energy at some Fermi level by over 0.1 eV in 11, in r²SCAN's first supercell. The median of those falls was 0.4 eV (17% of the gap), and the largest 1.9 eV. Counting unstable charges too, 27 of 424 states fell by over 0.1 eV. This record's values include no such further random structures.", "At a charge of +1 and −3, the stage with random starts replaced the search's earlier state, for a gain of under 0.5 eV. That earlier state may not have gone on to any larger supercell or hybrid, where it could be the lower. ", "To scale any error here, 0.1 eV is 4.2% of this crystal's gap in HSE06. The tests and other runs of ours that the methods' notes cite mostly used earlier builds of the programs."], "on r²SCAN+rVV10": ["Aligned by the mean electrostatic potential, HSE06's valence-band top lies 0.28 eV below r²SCAN+rVV10's, and its conduction-band bottom 0.29 eV above r²SCAN+rVV10's, whose gap is 1.80 eV with the supercell's settings. Unless it is said below, a deep level stays put while those edges move, so its depth changes by that edge's shift.", "With r²SCAN+rVV10, VASP also relaxed the states that are stable or nearly so in a larger supercell, of 96 atoms whose images lie 15.1 Å apart, and corrected them likewise. That changed their energies by +0.23 eV at +3, −0.02 eV at +2, −0.12 eV at +1, −0.03 eV at 0, −0.08 eV at −1, −0.02 eV at −2, −0.05 eV at −2 with the hole trapped and −0.09 eV at −3. The results include those changes, while the structures and the relaxation that follows a capture are the first cell's. Any other charge takes the change of the nearest one that was repeated without a trapped carrier.", "At a charge of −1, it has 4 Se at 2.51 Å, where Ge had 4 Se at 2.37 Å. At a charge of −2, with one unpaired electron and 48% of the atoms' spin on one Au and one Se, it has 4 Se at 2.53 to 2.59 Å, where Ge had 4 Se at 2.37 Å. At a charge of 0, with one unpaired electron and 65% of the atoms' spin on three Se and one Au, it has 4 Se at 2.48 to 2.52 Å, where Ge had 4 Se at 2.37 Å. At a charge of +1, it has 3 Se at 2.39 to 2.50 Å, where Ge had 4 Se at 2.37 Å (of which 1 Se is now 3.50 Å away), and lies 0.4 Å off the site, and 2 Se atoms have moved 0.7 to 0.8 Å off their sites, and two Se have formed a bond of 2.39 Å. At a charge of −3, it has 4 Se at 2.45 to 2.92 Å, where Ge had 4 Se at 2.37 Å, and lies 0.8 Å off the site.", "At a charge of +3 it or the atoms near it can rearrange, but the best such structure that was found misses being stable by 0.37 eV where it comes nearest: it has 5 Se at 2.53 to 3.00 Å, where Ge had 4 Se at 2.37 Å (of which 1 Se is now 3.19 Å away), and lies 1.7 Å off the site, and 3 Se atoms have moved 0.9 to 1.0 Å towards the defect's site, and two Se have formed a bond of 2.40 Å.", "Of that relaxation, 0.07 eV is the correction for the cell's size, mostly for the ions' polarisation beyond it. The motion and its forces are only those within the cell. By the forces that set off that motion, the phonons' mean energy is 23 meV, and so the Huang–Rhys factor is 7.4. That makes the band 0.15 eV wide at half its height in the cold, and 0.23 eV at 300 K. The two states' parabolas cross 3.4 eV up, which is the classical barrier to capture without light. Any error in HSE06's gap passes into these energies. Stiff modes rule the phonons' mean energy, so the Huang–Rhys factor is a lower bound. This isn't the light of a transition within Au's own d or f shells, which wasn't calculated. In our tests of an earlier version of this method in GaN, emission peaks were 0.15 to 0.9 eV too low, or 4 to 26% of its gap.", "At a charge of +5 at least one starting structure didn't settle, or moved atoms too far out for this cell, and is left out. Where Au has a partly filled d or f shell, its levels are less sure, since r²SCAN misplaces such a shell. That near the valence-band top, and at so high a charge, (+2/+1) may not lie in the gap at all, given the error of the correction for the cell's size. That near the conduction-band bottom, and at so high a charge, (−2/−3) may not lie in the gap at all, given the error of the correction for the cell's size.", "With the Fermi level at the valence-band top, the formation energy is 2.56 eV at a charge of +4. By these runs that charge is never stable, and in a larger cell the defect may not keep it.", "With the Fermi level less than 0.22 eV below the conduction-band bottom its energy is below zero, so it would form until it had pushed the Fermi level back.", "The level (+2/+1) lies inside r²SCAN's own valence band, and would leave the gap if it moved with that edge to HSE06's. The level (−2/−3) lies inside r²SCAN's own conduction band, and would leave the gap if it moved with that edge to HSE06's. Its structure at a charge of +2 isn't described here, and may differ by bonds that are broken or made.", "The chemical potentials rest on energies at 0 K in r²SCAN+rVV10, by our DFT code, of the elements, the host and any competing phases, each relaxed within its symmetry and searched for lower magnetic states in small cells. Those phases were picked from lists of known and predicted crystals by earlier calculations and learned potentials' estimates, so one may have been missed. Unmeasured cells that seem to be only the host with a little of the guest weren't counted."], "on HSE06": ["Our DFT code then relaxed the perfect cell and 15 of the defect's structures in HSE06, on the same lattice but without dispersion forces. The perfect cell's atoms moved by up to 0.02 Å, which gained 0.05 eV, and the defect's structures were given the same moves beforehand. The valence-band top and the gap of 2.44 eV are HSE06's by our DFT code for the crystal's own cell, whose atoms were relaxed likewise, but on a k-mesh and with its symmetry kept. That widened the gap by 0.07 eV.", "At each structure's end our DFT code searched for a lower electronic state, with the net spin free. The atoms were held in that search, so it can miss a state that is lower only once they have moved. For the states that count it found none more than 0.03 eV lower.", "At a charge of +2 the defect was also relaxed from the structure and spin that it has in DD-RSH-CAM, which gave the state that counts, whose gain on relaxing is from there. At a charge of +1 the defect was also relaxed from the structure and spin that it has in DD-RSH-CAM, which gave no clearly lower state that it holds tightly.", "With r²SCAN+rVV10, VASP also relaxed the states that are stable or nearly so in a larger supercell, of 96 atoms whose images lie 15.1 Å apart, and corrected them likewise. That changed their energies by +0.23 eV at +3, −0.02 eV at +2, −0.12 eV at +1, −0.03 eV at 0, −0.08 eV at −1, −0.02 eV at −2 and −0.09 eV at −3. HSE06 wasn't run in that cell, and its energies at those charges are given the same changes. Any other charge takes the change of the nearest one that was repeated without a trapped carrier. Where its own hole is spread and not trapped, that state takes the change of the one without it.", "As the Fermi level rises through the gap, the defect's charge goes from +2 to +1, then −1, then −2, then −3. (+2/+1) lies 0.33 eV above the valence-band top and 2.11 eV below the conduction-band bottom. (+1/−1) lies 0.59 eV above the valence-band top and 1.85 eV below the conduction-band bottom. It takes more than one electron at once, but there the charge 0 lies 0.03 eV higher, so near that a negative U isn't shown. (−1/−2) lies 1.74 eV above the valence-band top and 0.70 eV below the conduction-band bottom. (−2/−3) lies 2.31 eV above the valence-band top and 0.13 eV below the conduction-band bottom.", "Counting from the valence-band top, the study from r²SCAN+rVV10's energies, in HSE06's gap of 2.38 eV on r²SCAN's structure, has (+2/+1) at 0.05 eV; (+1/0) at 0.37 eV; (0/−1) at 0.69 eV; (−1/−2) at 1.73 eV; (−2/−3) at 2.21 eV.", "At a charge of −1, it has 4 Se at 2.49 Å, where Ge had 4 Se at 2.36 Å. At a charge of −2, with one unpaired electron and 81% of the atoms' spin on one Au and four Se, it has 4 Se at 2.52 to 2.57 Å, where Ge had 4 Se at 2.36 Å. At a charge of +1, it has 3 Se at 2.38 to 2.46 Å, where Ge had 4 Se at 2.36 Å (of which 1 Se is now 3.59 Å away), and lies 0.5 Å off the site, and 2 Se atoms have moved 0.7 to 0.8 Å off their sites, and two Se have formed a bond of 2.37 Å. At a charge of −3, it has 4 Se at 2.46 to 2.91 Å, where Ge had 4 Se at 2.36 Å, and lies 0.8 Å off the site. At a charge of +2, with one unpaired electron and 69% of the atoms' spin on two Se, it has 3 Se at 2.44 to 2.86 Å, where Ge had 4 Se at 2.36 Å (of which 2 Se are now 3.03 to 3.16 Å away), and lies 1.8 Å off the site, and 5 Se atoms have moved 0.7 to 0.9 Å off their sites, and two Se have formed a bond of 2.37 Å.", "At a charge of +3 it can rearrange, but the best such structure that was found misses being stable by 0.22 eV where it comes nearest: it has 5 Se at 2.54 to 3.02 Å, where Ge had 4 Se at 2.36 Å (of which 1 Se is now 3.21 Å away), and lies 1.7 Å off the site, and 4 Se atoms have moved 0.8 to 1.0 Å towards the defect's site, and two Se have formed a bond of 2.36 Å.", "The defect's own relaxation in HSE06 gained 0.05 eV at +4, 0.05 eV at +3, 0.02 eV at +2, 0.05 eV at +1, 0.02 eV at 0, 0.02 eV at −1, 0.01 eV at −2 and 0.02 eV at −3.", "At a charge of −2 the defect can capture a hole from the valence-band top, which frees 1.74 eV. The atoms then move, by 3.5 amu^½ Å in mass-weighted distance, and give 0.27 eV to phonons, so the emission peaks at 1.48 eV. Of that relaxation, 0.09 eV is the correction for the cell's size, mostly for the ions' polarisation beyond it. The motion and its forces are only those within the cell. By the forces that set off that motion, the phonons' mean energy is 24 meV, and so the Huang–Rhys factor is 11. That makes the band 0.19 eV wide at half its height in the cold, and 0.29 eV at 300 K. The two states' parabolas cross 2.0 eV up, which is the classical barrier to capture without light. Any error in HSE06's gap passes into these energies. Stiff modes rule the phonons' mean energy, so the Huang–Rhys factor is a lower bound. This isn't the light of a transition within Au's own d or f shells, which wasn't calculated. This hybrid's light, as it's calculated here, wasn't checked against measurement.", "At a charge of +5 at least one starting structure didn't settle, or moved atoms too far out for this cell, and is left out. Where Au has a partly filled d or f shell, its levels are less sure, since its starting structures and spins come from semilocal functionals, and a hybrid too can misplace such a shell. That near the conduction-band bottom, and at so high a charge, (−2/−3) may not lie in the gap at all, given the error of the correction for the cell's size.", "HSE06 often makes so wide a gap too narrow, by a few tenths of an eV or, in the widest, by over 2 eV, so levels may lie further from one edge or both than is given, and one just inside the true gap may be missed.", "The search can miss holes that are trapped on separate anions, and the hybrid was given a further start for them only where its notes say so, on one choice of atoms. So a state with several holes may lie lower than any here, by some tenths of an eV or more, which would move or add levels on the valence band's side."], "on DD-RSH-CAM": ["Our DFT code then relaxed the perfect cell and 14 of the defect's structures in DD-RSH-CAM, on the same lattice but without dispersion forces. The perfect cell's atoms moved by up to 0.02 Å, which gained 0.07 eV, and the defect's structures were given the same moves beforehand. The valence-band top and the gap of 2.85 eV are DD-RSH-CAM's by our DFT code for the crystal's own cell, whose atoms were relaxed likewise, but on a k-mesh and with its symmetry kept. That widened the gap by 0.09 eV. DD-RSH-CAM's share of exact exchange falls from 100% at short range to 14% at long range, which is the inverse of the crystal's electronic permittivity, and is half way between at 0.4 Å.", "At each structure's end our DFT code searched for a lower electronic state, with the net spin free. The atoms were held in that search, so it can miss a state that is lower only once they have moved. For the states that count it found none more than 0.03 eV lower.", "At a charge of +2 the defect was also relaxed from the structure and spin that it has in HSE06, which gave no clearly lower state that it holds tightly.", "With r²SCAN+rVV10, VASP also relaxed the states that are stable or nearly so in a larger supercell, of 96 atoms whose images lie 15.1 Å apart, and corrected them likewise. That changed their energies by +0.23 eV at +3, −0.02 eV at +2, −0.12 eV at +1, −0.03 eV at 0, −0.08 eV at −1, −0.02 eV at −2 and −0.09 eV at −3. DD-RSH-CAM wasn't run in that cell, and its energies at those charges are given the same changes. Any other charge takes the change of the nearest one that was repeated without a trapped carrier. Where its own hole is spread and not trapped, that state takes the change of the one without it.", "As the Fermi level rises through the gap, the defect's charge goes from +3 to +2, then +1, then −1, then −2, then −3. (+3/+2) lies 0.03 eV above the valence-band top and 2.82 eV below the conduction-band bottom. (+2/+1) lies 0.51 eV above the valence-band top and 2.35 eV below the conduction-band bottom. (+1/−1) lies 0.89 eV above the valence-band top and 1.96 eV below the conduction-band bottom. It takes more than one electron at once (negative U), and there the charge 0 lies 0.15 eV higher. (−1/−2) lies 1.84 eV above the valence-band top and 1.01 eV below the conduction-band bottom. (−2/−3) lies 2.47 eV above the valence-band top and 0.38 eV below the conduction-band bottom.", "Counting from the valence-band top, the study from r²SCAN+rVV10's energies, in HSE06's gap of 2.4 eV, has (+2/+1) at 0.05 eV; (+1/0) at 0.37 eV; (0/−1) at 0.69 eV; (−1/−2) at 1.73 eV; (−2/−3) at 2.21 eV.", "At a charge of −1, it has 4 Se at 2.50 Å, where Ge had 4 Se at 2.36 Å. At a charge of −2, with one unpaired electron and 82% of the atoms' spin on one Au and four Se, it has 4 Se at 2.53 to 2.58 Å, where Ge had 4 Se at 2.36 Å. At a charge of +1, with two unpaired electrons and 78% of the atoms' spin on four Se, it has 2 Se at 2.45 Å, where Ge had 4 Se at 2.36 Å (of which 2 Se are now 3.06 to 3.10 Å away), and lies 1.6 Å off the site, and 2 Se atoms have moved 0.8 to 0.9 Å towards the defect's site, and two Se have formed a bond of 2.37 Å. At a charge of −3, it has 4 Se at 2.47 to 2.91 Å, where Ge had 4 Se at 2.36 Å, and lies 0.7 Å off the site. At a charge of +2, with one unpaired electron and 53% of the atoms' spin on one Se, it has 3 Se at 2.45 to 2.88 Å, where Ge had 4 Se at 2.36 Å (of which 2 Se are now 3.05 to 3.17 Å away), and lies 1.8 Å off the site, and 5 Se atoms have moved 0.7 to 0.9 Å off their sites, and two Se have formed a bond of 2.36 Å.", "The defect's own relaxation in DD-RSH-CAM gained 0.07 eV at +4, 0.07 eV at +3, 0.12 eV at +2, 0.17 eV at +1, 0.02 eV at 0, 0.01 eV at −1, 0.01 eV at −2 and 0.04 eV at −3.", "The following capture's numbers are only for information, and aren't settled, since one of its two states isn't counted as stable. At a charge of +1 the defect can capture an electron from the conduction-band bottom, which frees 1.81 eV. The atoms then move, by 27.2 amu^½ Å in mass-weighted distance, and give 0.22 eV to phonons, so the emission peaks at 1.59 eV. Of that relaxation, 0.06 eV is the correction for the cell's size, mostly for the ions' polarisation beyond it. The motion and its forces are only those within the cell. Any error in DD-RSH-CAM's gap passes into these energies. So this capture's relaxation may include a step from one well to another, which one pair of parabolas doesn't describe, and no phonon energy, Huang–Rhys factor, barrier or width is given. This capture is at the level (+1/0), 1.04 eV above the valence-band top and 1.81 eV below the conduction-band bottom. That isn't among the levels above, since the state at a charge of 0 misses being stable by 0.15 eV where it comes nearest. In that state, with one unpaired electron and 70% of the atoms' spin on three Se and one Au, it has 4 Se at 2.46 to 2.51 Å, where Ge had 4 Se at 2.36 Å, and lies 0.3 Å off the site.", "At a charge of +5 at least one starting structure didn't settle, or moved atoms too far out for this cell, and is left out. Where Au has a partly filled d or f shell, its levels are less sure, since its starting structures and spins come from semilocal functionals, and a hybrid too can misplace such a shell. At a charge of +3 even the tetrahedra far from the defect turn, though they keep their bonds, so the energy there depends more than usual on the cell's size. That near the valence-band top, and at so high a charge, (+3/+2) may not lie in the gap at all, given the error of the correction for the cell's size.", "The search can miss holes that are trapped on separate anions, and the hybrid was given a further start for them only where its notes say so, on one choice of atoms. So a state with several holes may lie lower than any here, by some tenths of an eV or more, which would move or add levels on the valence band's side."]}, "run_times": ["HSE06 single point, with a search for lower states, in our DFT code, 2 runs (48 atoms): 184 to 215 s each on 8 vCPUs (AMD EPYC, Intel Xeon).", "HSE06 relaxation, with a search for lower states, in our DFT code, 16 runs (48 atoms): 282 to 5,275 s each on 8 vCPUs (AMD EPYC, Intel Xeon).", "HSE06 band edges of the host in our DFT code, 2 runs (6 atoms): 14 to 20 s each on 16 vCPUs (AMD EPYC).", "HSE06 relaxation of the host's own cell in our DFT code (6 atoms): 11 s on 8 vCPUs (AMD EPYC).", "DD-RSH-CAM single point, with a search for lower states, in our DFT code, 2 runs (48 atoms): 403 to 1,004 s each on 8 vCPUs (AMD EPYC).", "DD-RSH-CAM relaxation, with a search for lower states, in our DFT code, 16 runs (48 atoms): 348 to 4,362 s each on 8 vCPUs (AMD EPYC, Intel Xeon).", "DD-RSH-CAM band edges of the host in our DFT code, 2 runs (6 atoms): 26 to 28 s each on 16 vCPUs (AMD EPYC).", "DD-RSH-CAM relaxation of the host's own cell in our DFT code (6 atoms): 17 s on 8 vCPUs (AMD EPYC).", "HSE06 single point of a reference in our DFT code, 2 runs (1 to 2 atoms): 9 to 20 s each on 8 vCPUs (AMD EPYC).", "r²SCAN+rVV10 single point, with a search for lower states, in our DFT code, 7 runs (48 atoms): 47 to 221 s each on 8 vCPUs (AMD EPYC, Intel Xeon).", "r²SCAN+rVV10 single point of a reference in our DFT code, 2 runs (1 to 2 atoms): 3 to 4 s each on 8 vCPUs (AMD EPYC).", "G₀W₀ of the host in our DFT code (6 atoms): 13 s on 16 vCPUs (AMD EPYC).", "G₀W₀ of a doped supercell in our DFT code, 3 runs (48 atoms): 66 to 229 s each on 16 vCPUs (AMD EPYC, Intel Xeon)."]}